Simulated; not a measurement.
{"formula": "KHCO2", "space_group": "Cmcm", "property": "orbital make-up of the electronic states", "method": {"name": "r²SCAN, with Löwdin's projections of the states", "program": "our DFT code", "known_error": "In our tests on 61 crystals, our DFT code and VASP agreed within 0.05 eV on a centre and 1 point on a share nine times in ten, but another choice of orbitals often changes a share by 10 to 60% of itself, and typically moves a centre by 0.1 eV, or by 0.3 for an early metal's d and 0.7 for a metal's p."}, "notes": ["Our DFT code projects the states on free atoms' orbitals, made orthogonal by Löwdin's method, and our own script averages over energy, so counts and shares are approximate.", "A shell's centre is the mean energy of the middle 80% of its filled states, over all its element's atoms, and its marks are the means around their 10% and 90% points. Its count includes its share of the bonds, so a formally empty shell has one too.", "What a shell has below the lowest energy that is counted, as in the 2s bands of N, O and F, is left out, so its count can be short.", "Energies are from the valence-band top, and states are counted down to −12 eV, or −17 for K 3p. A shell may have gaps between its marks, so its centre is a mean and needn't be a level. Weight in a distant band can pull a mark far out, and the centre too.", "The shares of the highest filled and the lowest empty state are means over any states that are degenerate with them. Those within 0.3 eV can differ, since a flatter band nearby can outweigh that state.", "The rest of the states lies in shells that aren't named, such as most elements' outer s, or in no orbital, as between the atoms. Most metals' empty p shells aren't projected on, so their neighbours' counts and shares take in part of that weight.", "The remaining notes are on the crystal's structure and ground state.", "The gap in r²SCAN is typically 20 to 30% too narrow, by our tests."], "values": {"filled_shells": {"K 3p": {"electrons_per_atom": 6.0, "centre_eV": -11.41, "lower_mark_eV": -11.6, "upper_mark_eV": -11.2}, "H 1s": {"electrons_per_atom": 0.8, "centre_eV": -5.2, "lower_mark_eV": -8.7, "upper_mark_eV": -0.3}, "C 2p": {"electrons_per_atom": 2.0, "centre_eV": -5.55, "lower_mark_eV": -8.5, "upper_mark_eV": -4.3}, "O 2p": {"electrons_per_atom": 4.8, "centre_eV": -2.48, "lower_mark_eV": -6.2, "upper_mark_eV": -0.3}}, "shares_within_0.3_eV_of_the_valence_band_top_percent": {"O 2p": 85, "H 1s": 10, "C 2p": 2, "the rest": 3}, "shares_within_0.3_eV_of_the_conduction_band_bottom_percent": {"C 2p": 51, "O 2p": 36, "the rest": 13}, "shares_of_the_highest_filled_state_percent": {"O 2p": 77, "H 1s": 14, "C 2p": 3, "the rest": 5}, "shares_of_the_lowest_empty_state_percent": {"C 2p": 50, "O 2p": 37, "the rest": 13}}, "structure": {"cell": {"a": 5.895, "b": 6.75, "c": 6.88}, "sites": [["K", "4a", 0, 0, 0], ["H", "4c", 0, 0.4375, 0.25], ["C", "4c", 0, 0.6016, 0.25], ["O", "8g", 0.1897, 0.6872, 0.25]], "relaxed_in": "r²SCAN", "starting_structure": "a calculated one from the Materials Project"}, "ground_state": {"method": "r²SCAN", "program": "our DFT code", "energy_above_hull_meV_per_atom": 96, "magnetic_order": "none"}, "notes_on_the_results": {"notes": ["The highest energy at which K 3p holds most of the states is −11.08 eV, and the next band begins 2.10 eV above that."]}, "run_times": {"this_property": ["Our DFT code, r²SCAN single point with density of states (10 atoms, 144 k-points, 1,352-point k-mesh for the density of states): 10 s on 16 vCPUs (AMD EPYC)."]}}